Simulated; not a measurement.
{"formula": "Y2CClF", "space_group": "P3m1", "property": "band gap", "method": {"name": "HSE06, without phonons or spin–orbit coupling, but for the values that name the coupling", "program": "dft", "known_error": "In our tests on 150 semiconductors to which it gave 1 to 4 eV, HSE06 missed the measured gap by 0.3 eV on average, and was up to about 1 eV too narrow in ionic ones."}, "caution": "The crystal's structure or ground state is in some doubt; see the notes after the results.", "values": {"band_gap_eV": 2.03, "gap_type": "indirect", "valence_top_at": "Γ", "conduction_bottom_at": "M", "least_direct_gap_eV": 2.15, "least_direct_gap_at": "M", "band_gap_with_spin_orbit_eV": 2.03}, "structure": {"cell": {"a": 3.663, "c": 7.713}, "sites": [["Y", "1a", 0, 0, 0], ["Y", "1b", "1/3", "2/3", 0.3498], ["C", "1c", "2/3", "1/3", 0.1866], ["Cl", "1a", 0, 0, 0.5895], ["F", "1b", "1/3", "2/3", 0.8816]], "relaxed_in": "r²SCAN+rVV10", "starting_structure": "a calculated one from the Open Quantum Materials Database"}, "ground_state": {"method": "r²SCAN+rVV10", "program": "dft", "energy_above_hull_meV_per_atom": 18, "band_gap_eV": 1.52, "magnetic_order": "none"}, "notes_on_the_results": {"notes": ["Spin–orbit coupling doesn't change the gap in r²SCAN on this structure, and so is taken not to change HSE06's.", "The remaining notes are on the crystal's structure and ground state.", "The crystal's strongest bonds, judged by their lengths, formed layers before its relaxation, and now form a three-dimensional network."]}, "run_times": {"this_property": ["HSE06 single point with band energies (5 atoms, 144 k-points, bands at 4 k-points): 18 s on 16 vCPUs (AMD EPYC).", "r²SCAN single point, 2 runs (5 atoms): 5 s (144 k-points) and 6 s (500 k-points) on 4 vCPUs.", "r²SCAN single point with band energies, 3 runs (5 atoms, 144 k-points): from 5 s (bands at 30 k-points) to 8 s (bands at 110 k-points) on 4 vCPUs (AMD EPYC), summing to 19 s.", "r²SCAN+SOC single point with band energies (5 atoms, 144 k-points, with a search for the band edges over many further k-points): 10 s on 16 vCPUs (AMD EPYC).", "Together these used 9.5 vCPU-minutes.", "Of these, the runs added for a study of the band edges with spin–orbit coupling (methods run: r²SCAN, r²SCAN+SOC) used 4.7 vCPU-minutes.", "A calculation may also rest on runs that weren't added for it."]}}